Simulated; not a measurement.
{"formula": "NiNb2O6", "space_group": "P1", "property": "Bader charges", "method": {"name": "r²SCAN+U (U = 2.4 eV on Ni), with Bader's analysis of the density", "program": "our DFT code", "known_error": "In our tests on over 100 crystals, our DFT code's and VASP's mean charges of an element differed by 0.01 e in the median, and by about 0.3 e at most, in perchlorates, where our DFT code's match a calculation with all the electrons."}, "notes": ["Sites are numbered by element in the order of the structure's list, and are given only where an element's atoms differ by 0.05 e or more.", "A Bader charge is not an oxidation state: in a salt it's usually smaller, and in an alloy it also counts how the atoms share the space.", "Our own script averages the atoms' charges, and gives any maximum of the density on a bond between two like atoms of a non-metal or metalloid to those atoms.", "The remaining notes are on the crystal's structure and ground state.", "In our tests on oxides of divalent Mn or Ni, the gap in r²SCAN with a U was mostly too narrow, by up to 1.8 eV.", "r²SCAN+U can choose the wrong magnetic order, or give one to a crystal that really has none."], "values": {"mean_charges_e": {"Ni": 1.4, "Nb": 2.87, "O": -1.19}, "charges_of_unlike_sites_e": {"O1": -1.19, "O2": -1.16, "O3": -1.18, "O4": -1.21, "O5": -1.19, "O6": -1.18, "O7": -1.22, "O8": -1.19, "O9": -1.2, "O10": -1.22, "O11": -1.16, "O12": -1.19}, "mean_basin_volumes_Å3": {"Ni": 8.9, "Nb": 9.1, "O": 12.5}}, "structure": {"cell": {"a": 5.612, "b": 5.613, "c": 7.392, "alpha": 71.95, "beta": 72, "gamma": 71.85}, "sites": [["Ni", "1a", 0, 0, 0], ["Ni", "1a", 0.3181, 0.3188, 0.676], ["Nb", "1a", 0.0201, 0.9939, 0.5262], ["Nb", "1a", 0.3257, 0.3003, 0.1546], ["Nb", "1a", 0.6588, 0.66, 0.8121], ["Nb", "1a", 0.674, 0.636, 0.3203], ["O", "1a", 0.0222, 0.6189, 0.1776], ["O", "1a", 0.0942, 0.093, 0.2145], ["O", "1a", 0.2306, 0.2302, 0.4594], ["O", "1a", 0.3103, 0.7051, 0.5], ["O", "1a", 0.3651, 0.9463, 0.8361], ["O", "1a", 0.423, 0.4236, 0.8777], ["O", "1a", 0.558, 0.5536, 0.1354], ["O", "1a", 0.6204, 0.0175, 0.1785], ["O", "1a", 0.7058, 0.307, 0.5003], ["O", "1a", 0.7749, 0.7731, 0.5305], ["O", "1a", 0.8895, 0.8877, 0.7988], ["O", "1a", 0.9451, 0.3656, 0.836]], "relaxed_in": "r²SCAN+U (U = 2.4 eV on Ni)", "starting_structure": "a calculated one from the Alexandria database"}, "ground_state": {"method": "r²SCAN+U", "program": "our DFT code", "energy_above_hull_meV_per_atom": 62, "magnetic_order": "ferrimagnetic"}, "notes_on_the_results": {"notes": ["The remaining notes are on the crystal's structure and ground state.", "The crystal lies 62 meV per atom above another structure of this formula, a measured one (COD 2002316) in space group Pbcn.", "Its opposed Ni moments are equal, as in an antiferromagnet, and it counts as ferrimagnetic only because no symmetry relates their sites."]}, "run_times": {"this_property": ["Our DFT code, r²SCAN+U single point with Bader charges (18 atoms, 240 k-points, spin-polarised): 92 s on 16 vCPUs (AMD EPYC)."]}}